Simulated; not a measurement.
{"formula": "CuGa2O(SeO3)3", "space_group": "Pmna", "property": "altermagnetism and spin splitting", "method": {"name": "r²SCAN+U (U = 3 eV on Cu)", "program": "dft", "known_error": "Its classing of a given order agreed with a second analysis for all 137 antiferromagnets in our tests, so it is as sure as the calculated order and structure."}, "notes": ["These values belong to the calculated collinear order, which may well not be the real one, and another order would have others.", "The remaining notes are on the crystal's structure and ground state.", "In our tests on ten oxides and oxychlorides of divalent Cu, the gap in r²SCAN with a U missed measured ones by 0.4 eV on average, and was from 1.0 too narrow to 0.4 too wide.", "r²SCAN+U can choose the wrong magnetic order, or give one to a crystal that really has none."], "caution": "The crystal's structure or ground state is in some doubt; see the notes after the results.", "structure": {"cell": {"a": 6.598, "b": 9.749, "c": 13.109}, "sites": [["Cu", "4g", 0.25, 0.1677, 0.25], ["Ga", "4g", 0.25, 0.7215, 0.25], ["Ga", "4h", 0, 0.4935, 0.624], ["Se", "4h", 0, 0.0513, 0.8793], ["Se", "4h", 0, 0.1955, 0.4687], ["Se", "4h", 0, 0.4233, 0.1324], ["O", "4h", 0, 0.0482, 0.2294], ["O", "4h", 0, 0.3685, 0.2585], ["O", "4h", 0, 0.3337, 0.7034], ["O", "4h", 0, 0.3757, 0.4846], ["O", "8i", 0.1979, 0.4639, 0.8682], ["O", "8i", 0.2014, 0.1558, 0.8589], ["O", "8i", 0.2076, 0.1777, 0.394]], "relaxed_in": "r²SCAN+U (U = 3 eV on Cu)", "starting_structure": "a measured one from the Crystallography Open Database"}, "values": {"is_altermagnet": false, "largest_spin_moment_within_a_sphere_μB": 0.72, "best_other_order_less_best_altermagnet_meV_per_magnetic_atom": -2.2}, "ground_state": {"method": "r²SCAN+U", "program": "dft", "energy_above_hull_meV_per_atom": 10, "magnetic_order": "antiferromagnetic", "kind_of_order_is_decided_in_this_method": false}, "notes_on_the_results": {"notes": ["In the calculated order, spins are parallel out to 6.60 Å, and opposed in all of the Cu–Cu pairs at 7.32 Å and in all at 8.03 Å. The real crystal's pattern can be another.", "It isn't an altermagnet, since an inversion takes one spin's atoms to the other's, which makes the two spins' bands the same at every k-point. Of the orders that were searched, the best altermagnet lies 2.2 meV per Cu higher. That compares the best order of each sort on the structure and k-points of the search's rougher runs, and so leaves out what each gains by relaxing.", "The remaining notes are on the crystal's structure and ground state.", "The crystal's relaxation moved far from the starting structure.", "The magnetic order is undecided, since the lowest states are too close to rank with confidence.", "The gap depends on the order: in r²SCAN+U and on the same k-points, another state, with a net moment of 1.0 μB per formula unit, has a gap that is 0.06 eV narrower."]}}